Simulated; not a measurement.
{"formula": "ZnV3O(PO4)3", "space_group": "P2_1/m", "property": "refractive index and optical absorption", "method": {"name": "r²SCAN+U by independent particles, moved to HSE06's gap, without excitons, local fields, phonons or spin–orbit coupling", "program": "dft", "known_error": "We have no test on magnets, and in our tests on 54 other crystals with direct gaps over 1.2 eV, it missed the refractive index measured below the gap by 3% on average."}, "notes": ["The onsets share the error of HSE06's gap. In our tests on seven magnetic oxides of Ti or V, HSE06's gap was 0.9 to 2.2 eV wider than the measured one.", "The remaining notes are on the crystal's structure and ground state.", "In our tests on oxides, the gap in r²SCAN with a U missed measured ones by 0.5 eV on average, and was about as often too wide as too narrow.", "r²SCAN+U can choose the wrong magnetic order, or give one to a crystal that really has none."], "caution": "Some of these results are doubtful; see the notes after them.", "values": {"refractive_index_at_long_wavelengths": 1.8, "electronic_permittivity": 3.24, "refractive_index_at_589_nm": 1.83, "refractive_index_at_589_nm_by_polarisation": {"at 23° from c": 1.81, "along b": 1.81, "at 34° from a": 1.88}, "birefringence_at_long_wavelengths": 0.064, "birefringence_at_589_nm": 0.074, "abbe_number": null, "onset_of_direct_absorption_at_1_per_μm_eV": 3.42, "onset_above_band_gap_eV": 0.86, "onset_of_direct_absorption_at_10_per_μm_eV": 5.18, "direct_absorption_at_589_nm_per_μm": 0, "efficiency_of_an_ideal_solar_cell_0.5_μm_thick_by_direct_absorption_percent": 3.4}, "structure": {"cell": {"a": 7.55, "b": 6.409, "c": 9.812, "beta": 101.03}, "sites": [["Zn", "2e", 0.3768, 0.25, 0.8006], ["V", "2a", 0, 0, 0], ["V", "2e", 0.3501, 0.25, 0.2061], ["V", "2e", 0.7825, 0.25, 0.4227], ["P", "2e", 0.2188, 0.25, 0.5054], ["P", "2e", 0.6735, 0.25, 0.096], ["P", "2e", 0.7333, 0.25, 0.7571], ["O", "2e", 0.0277, 0.25, 0.4168], ["O", "2e", 0.1201, 0.25, 0.0985], ["O", "2e", 0.3493, 0.25, 0.4043], ["O", "2e", 0.4798, 0.25, 0.0104], ["O", "2e", 0.6257, 0.25, 0.2433], ["O", "2e", 0.7737, 0.25, 0.6117], ["O", "2e", 0.9147, 0.25, 0.8618], ["O", "4f", 0.2171, 0.5512, 0.9144], ["O", "4f", 0.2506, 0.0654, 0.6082], ["O", "4f", 0.3838, 0.5645, 0.2166]], "relaxed_in": "r²SCAN+U (U = 1 eV on V)", "starting_structure": "a calculated one from the Alexandria database"}, "ground_state": {"method": "r²SCAN+U", "program": "dft", "energy_above_hull_meV_per_atom": 70, "magnetic_order": "ferrimagnetic", "kind_of_order_is_decided_in_this_method": false}, "notes_on_the_results": {"notes": ["Every transition is moved up by 1.55 eV, which makes the least direct gap 2.57 eV, as in HSE06. That is also its band gap, to within 0.02 eV.", "The transition across r²SCAN+U's least direct gap, at Γ, is forbidden or nearly so: its Kane energy 2|p|²/m is under 0.01 eV. No transition at that point up to 3.0 eV higher has a mean Kane energy of 1 eV.", "Direct absorption that is under 1 per μm, but can still matter in a thick piece, begins at the least direct gap of 2.57 eV.", "Some polarisation reaches 1 per μm at 2.62 eV, but from 2.72 to 3.22 eV none does, and only at 4.69 eV do they all. The first polarisation lies nearly perpendicular to the bc plane and the last at 12° from c, 74° apart. In between, the strongest absorption falls back to 0.00 per μm, at 3.07 eV.", "Up to 10 eV, the mean ε₂, smoothed by 0.1 eV, has peaks of 1.4 at 5.8 eV and 3.3 at 8.9 eV.", "The mean index rises by 0.0365 from 656 to 486 nm, for an Abbe number of 22.9, which doesn't count, since the crystal absorbs at or near those wavelengths.", "Sunlight (AM1.5G) offers 5.5 mA/cm² above the band gap of 2.56 eV, of which a film 500 nm thick on a mirror, with no reflection at its front, absorbs 1.7. With only the radiative loss of a perfect absorber with that gap, a film's efficiency would be 3.4%. That is as uncertain as the absorption near the edge.", "The shift exceeds the gap that it corrects, so the strength of the absorption near the edge is uncertain. Where that absorption is strong, the index is uncertain too, even at long wavelengths. In a magnet one shift for all transitions is crude, and those within an ion's own shell, which colour many such crystals, are missing.", "A weaker band lies below the main absorption, and the onset at 1 per μm may be either's.", "The remaining notes are on the crystal's structure and ground state.", "The magnetic order is undecided, since the lowest states are too close to rank with confidence."]}, "run_times": {"this_property": ["HSE06 single point with band energies (40 atoms, 18 k-points, bands at 6 k-points, spin-polarised): 4.5 min on 16 vCPUs (Intel Xeon).", "r²SCAN+U single point with independent-particle optics (40 atoms, 96 k-points, 48-point k-mesh for the optics, 283 bands, k·p interpolation between the k-points, spin-polarised): 2.6 min on 16 vCPUs (Intel Xeon).", "r²SCAN+U single point with independent-particle optics (40 atoms, 96 k-points, 1 k-point for the optics, 80 empty bands, spin-polarised): 3.0 min on 16 vCPUs (Intel Xeon).", "Together these used 2.7 vCPU-hours."]}}